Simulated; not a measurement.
{"formula": "RbMnNpO6", "space_group": "P312", "property": "relaxed structure and formation energy", "method": {"name": "r²SCAN", "program": "dft", "known_error": "On compounds of Pa to Cm in our tests, with or without rVV10, it missed over 50 measured formation enthalpies by 0.07 to 0.08 eV per atom and 147 volumes by 2.2% on average."}, "notes": ["A learned potential took the relaxation's first steps, and DFT finished it. No distortion of lower symmetry was looked for, except any that an order of spins or orbitals brings, so the crystal may be unstable against one.", "The values with spin–orbit coupling rest on a further run, with no atom moved and the spins started along c. All the others leave it out. With Pa to Cm we haven't tested the coupling's effect on the formation energy against measurement, and it can differ much between functionals and between programs.", "The hull is built from a list of measured and predicted phases of these elements, in the same method. Most of those were relaxed by a learned potential and then loosely by DFT, which in a few left the potential's cell as it was.", "In our tests the cohesive energies of 22 transition metals missed by 0.4 eV per atom on average, and a compound carries its elements' errors in proportion.", "In our tests the cohesive energies of Th to Cm missed by up to 1 eV per atom.", "Our list of phases has no other structure of this formula, so none was compared.", "Neptunium has no stable isotope, so this crystal is radioactive.", "Its gap is called direct or indirect in the zone of the magnetic cell, which is twice as large as the crystal's primitive cell and folds its bands.", "With spin–orbit coupling a gap in r²SCAN is usually too narrow, so it needn't be nearer the real one than the gap without.", "r²SCAN can choose the wrong magnetic order, or give one to a crystal that really has none."], "caution": "Some of these results are doubtful; see the notes after them.", "structure": {"cell": {"a": 5.241, "c": 6.304}, "sites": [["Rb", "1a", 0, 0, 0], ["Mn", "1d", "1/3", "2/3", 0.5], ["Np", "1f", "2/3", "1/3", 0.5], ["O", "6l", 0.0162, 0.3866, 0.6679]], "relaxed_in": "r²SCAN", "before_relaxation": {"source": "a calculated one from the Alexandria database", "space_group": "P312", "cell": {"a": 5.328, "c": 6.367}, "sites": [["Rb", "1a", 0, 0, 0], ["Mn", "1d", "1/3", "2/3", 0.5], ["Np", "1f", "2/3", "1/3", 0.5], ["O", "6l", 0.012, 0.3868, 0.6695]]}}, "values": {"formation_energy_eV_per_atom": -2.328, "energy_above_hull_meV_per_atom": 102, "cohesive_energy_eV_per_atom": 5.15, "band_gap_eV": 1.03, "gap_is_direct": true, "least_direct_gap_eV": 1.03, "density_g_per_cm3": 5.24, "volume_Å3_per_atom": 16.66, "magnetic_order": "antiferromagnetic", "kind_of_order_is_decided_in_this_method": true, "net_moment_μB_per_formula_unit": 0.0, "formation_energy_with_spin_orbit_eV_per_atom": -2.374, "band_gap_with_spin_orbit_eV": 0.76, "dimensions_of_bonding": 3, "is_polar": false, "nearest_neighbours_Å": {"Mn–O": 1.9, "Np–O": 2.01, "Rb–O": 2.89}, "neighbours": {"Rb": "6 O at 2.89 Å", "Mn": "6 O at 1.90 Å [MnO₆ octahedron, angles 81 to 96°]", "Np": "6 O at 2.01 Å [NpO₆ octahedron, angles 76 to 96°]", "O": "1 Mn at 1.90 Å, 1 Np at 2.01 Å and 1 Rb at 2.89 Å"}, "shortest_distances_of_other_pairs_Å": {"Mn–Np": 3.03}, "lowest_mixture_of_other_formulas": [{"formula": "Rb2Np2O7", "space_group": "Imma", "share_of_atoms": 0.611, "formation_energy_eV_per_atom": -2.879, "structure_is_by_analogy": true}, {"formula": "MnO2", "space_group": "P4_2/mnm", "share_of_atoms": 0.333, "formation_energy_eV_per_atom": -2.008, "structure_is_from": "the Materials Project"}, {"formula": "O2", "space_group": "C2/m", "share_of_atoms": 0.056, "formation_energy_eV_per_atom": -0.028, "structure_is_from": "the Materials Project"}], "energy_above_that_mixture_meV_per_atom": 102}, "notes_on_the_results": {"notes": ["Through its 6 O, Mn shares edges with 3 Np. Through its 6 O, Np shares edges with 3 Mn. That count leaves out Rb.", "The formation energy is relative to bcc Rb, antiferromagnetic δ-Mn (lower in r²SCAN than its usual form), α-Np and O₂ molecules.", "Without a U, the gap in r²SCAN of a compound with moments on an open d shell can be several times too narrow."]}, "run_times": {"relaxation_and_ground_state": ["The learned potential PET-OMat, first guess at the structure, which DFT may not use (9 atoms): 7 s on 4 vCPUs (Intel Xeon).", "r²SCAN single point, 8 runs: from 14 s (9 atoms, 150 k-points, light settings) to 1.8 min (9 atoms, 294 k-points, spin-polarised) on 4 vCPUs (Intel Xeon), summing to 7.9 min.", "r²SCAN single point, 4 runs (spin-polarised): from 11 s (9 atoms, 81 k-points) to 55 s (18 atoms, 90 k-points, light settings) on 16 vCPUs, summing to 2.1 min.", "r²SCAN relaxation (9 atoms, 150 k-points, spin-polarised, 5 steps): 43 s on 16 vCPUs (Intel Xeon).", "r²SCAN single point with band energies, 3 runs (18 atoms, spin-polarised): from 28 s (24 k-points, bands at 12 k-points) to 70 s (144 k-points, bands at 81 k-points) on 16 vCPUs, summing to 2.2 min.", "r²SCAN+SOC single point with band energies, 2 runs (18 atoms, 24 k-points): 58 s (bands at 12 k-points) and 14 min (with a search for the band edges over many further k-points) on 16 vCPUs.", "Together these used 5.8 vCPU-hours."]}}